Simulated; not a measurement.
{"formula": "CeBe13", "space_group": "Fm-3c", "property": "relaxed structure and formation energy", "method": {"name": "r²SCAN", "program": "dft", "known_error": "On alloys and other crystals with few anions or none in our tests, it missed measured formation enthalpies by 0.05 eV per atom and volumes by 1.5% on average."}, "notes": ["A learned potential took the relaxation's first steps, and DFT finished it. No distortion of lower symmetry was looked for, except any that an order of spins or orbitals brings, so the crystal may be unstable against one.", "The hull is built from a list of measured and predicted phases of these elements, in the same method. Most of those were relaxed by a learned potential and then loosely by DFT, which in a few left the potential's cell as it was.", "The states at the Fermi level are averaged over about 0.1 eV.", "A label such as Be1 counts that element's sites, in the structure's order.", "The formation energy is relative to fcc Ce and hcp Be.", "Our list of phases has no other structure of this formula, so none was compared.", "r²SCAN leaves the 4f electron of trivalent Ce at the Fermi level, which can make an insulator a metal. A partly filled 4f shell has several states in r²SCAN, and a calculation can end in one that is up to 0.1 eV per atom above the lowest.", "r²SCAN can give a metal moments that are too large, or that the real one lacks, and can choose the wrong order.", "The moment on Ce is the spin alone, without the orbital moment, which opposes the spin and is usually larger."], "caution": "Some of these results are doubtful; see the notes after them.", "values": {"formation_energy_eV_per_atom": -0.156, "energy_above_hull_meV_per_atom": 0, "cohesive_energy_eV_per_atom": 3.97, "band_gap_eV": 0.0, "states_at_fermi_level_per_eV_per_atom": 0.34, "unenhanced_sommerfeld_coefficient_mJ_per_K2_per_mol_of_atoms": 0.79, "density_g_per_cm3": 3.12, "volume_Å3_per_atom": 9.77, "magnetic_order": "ferromagnetic", "kind_of_order_is_decided_in_this_method": false, "net_moment_μB_per_formula_unit": 0.82, "dimensions_of_bonding": 3, "is_polar": false, "nearest_neighbours_Å": {"Be–Be": 2.15, "Ce–Be": 3.03}, "neighbours": {"Ce": "24 Be at 3.03 Å", "Be1": "12 Be at 2.15 Å [icosahedron]", "Be2": "10 Be at 2.15 to 2.33 Å and 2 Ce at 3.03 Å"}, "lowest_mixture_of_other_formulas": [{"formula": "CeBe11", "space_group": "I4_1/amd", "share_of_atoms": 0.857, "formation_energy_eV_per_atom": -0.105, "structure_is_by_analogy": true}, {"formula": "Be", "share_of_atoms": 0.143}], "energy_above_that_mixture_meV_per_atom": -66}, "measured": ["Measured at 100 K: a = 10.376 Å (Wilson et al., Journal of the American Chemical Society, 2004; COD 4113113). The relaxed volume is 2.1% smaller. In the measured cell, the relaxed fractional coordinates put every atom within 0.01 Å of its measured place.", "Measured: Sommerfeld coefficient 9.29 mJ/(K²·mol of atoms).", "Measured: Sommerfeld coefficient 4.21 mJ/(K²·mol of atoms) (NaZn13 type, high-temperature linear term).", "Measured: band gap 0 eV (a metal, no gap).", "Measured: density 3.041 g/cm³ (X-ray density).", "Measured: volume 9.97 Å³/atom (100 K, diffraction)."], "structure": {"cell": {"a": 10.303}, "sites": [["Ce", "8a", 0.25, 0.25, 0.25], ["Be", "8b", 0, 0, 0], ["Be", "96i", 0, 0.1133, 0.1756]], "relaxed_in": "r²SCAN", "before_relaxation": {"source": "a measured one from the Crystallography Open Database", "space_group": "Fm-3c", "cell": {"a": 10.376}, "sites": [["Ce", "8a", 0.25, 0.25, 0.25], ["Be", "8b", 0, 0, 0], ["Be", "96i", 0, 0.1138, 0.1761]]}}, "notes_on_the_results": {"notes": ["The relaxed crystal is itself among the listed phases, one from the Materials Project, and the Materials Project or the COD lists a sample in its space group.", "The magnetic order is undecided, since the lowest states are too close to rank with confidence.", "The bands are those of the cell of 56 atoms that gives the energy. It is made of copies or near copies of a smaller one, of 28 atoms, but a fresh run in that ended 2.8 meV per atom higher, with no gap on its own k-mesh. Such a difference can come from another state of the electrons, from a slight distortion that is lost, or from the k-mesh.", "A further start on the same structure and k-points, with the DFT code's light search for a lower state, ended at the same energy. That search tries few states, and is no full test of this one's stability, so there may be a lower one, with other bands."]}, "run_times": {"relaxation_and_ground_state": ["r²SCAN single point, 2 runs (28 atoms): 8 s (6×6×6 k-mesh, light settings) and 34 s (4×4×4 k-mesh, spin-polarised) on 4 vCPUs (AMD EPYC).", "r²SCAN single point, 12 runs (spin-polarised): from 18 s (28 atoms, 6×6×6 k-mesh, light settings) to 7.6 min (56 atoms, 245 k-points) on 16 vCPUs (AMD EPYC), summing to 20 min.", "r²SCAN relaxation, 3 runs (spin-polarised): from 38 s (28 atoms, 5×5×5 k-mesh, 5 steps) to 1.9 min (56 atoms, 245 k-points, 4 steps) on 16 vCPUs (AMD EPYC), summing to 4.3 min.", "r²SCAN single point with band energies (56 atoms, 245 k-points, bands at 66 k-points, spin-polarised): 2.1 min on 16 vCPUs (Intel Xeon).", "r²SCAN single point with a light search for a lower state (56 atoms, 245 k-points, spin-polarised): 77 s on 16 vCPUs (Intel Xeon).", "Together these used 7.5 vCPU-hours."]}}